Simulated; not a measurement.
{"material": "amorphous Hf₆₃Si₂₅La₁₂ oxide", "family": "amorphous high-κ oxides", "design": {"base": "Hf", "second": "Si", "second_percent": 25, "third": "La", "third_percent": 12, "fourth": null, "fourth_percent": 0, "nitrogen": 0}, "nominal_atomic_percent": {"Hf": 21.43, "La": 4.08, "O": 65.99, "Si": 8.5}, "method": "One cell of this glass, which learned potentials quenched from the melt and DFT then relaxed. One cell's values scatter about the glass's. Springs kept the hot anions from pairing. So fast a quench leaves more disorder than a real glass has, and the composition may really crystallise or unmix. VASP then calculated the cells in r²SCAN+rVV10 at one k-point, without spin. A cell counts as relaxed if no force is over 0.15 eV/Å. A learned potential proposes how the ions follow a strain or a field, and directions in which it slides are pinned. That can leave one cell's modulus a fifth too high. The moduli are Voigt's averages, an upper bound. Neighbours are counted within 1.32 times the cation's usual distance to its three nearest anions, and their means are over the cations. The mean bond length averages each kind of bond's median. The formation energy is from the elements' crystals and molecules, whose runs had their own cutoff and k-meshes, with no correction. The electrons' responses are plain r²SCAN's. The spectrum is of independent electrons on a finer mesh, with the empty bands raised by HSE06's shift. Tauc's line is fitted where α is 30,000 to 200,000 per cm, and no gap is given where it ends well below the cells' lowest transitions. The index is at 633 nm, from ε∞ in a finite field, with that spectrum's dispersion.", "check_against_measurements": {"summary": "Against measurements on dense films and bulk glasses of oxides and oxynitrides, this method's mean error, and its root-mean-square error in a change, were: density 1% low and 5% (45 cases); Young's modulus 18% low and 21% (29 cases); index 1% high and 3% (34 cases); dielectric constant κ 3% low and 37% (76 cases); Tauc gap 13% low and 23% (31 cases, and 1 with no value). Over amorphous materials of all sorts, they were 1% high and 2% for 50 bond lengths, and 1% high and 13% for 53 coordination numbers. No formation energy or thermal conductivity was compared.", "properties": {"density": {"bar": "met", "least_change_taken_as_resolved": "12%"}, "Young's modulus": {"bar": "missed, with an error in a change of 21% (23% among films), against a bar of 11% and 64% for predicting no change", "least_change_taken_as_resolved": "26%"}, "refractive index": {"bar": "missed, with an error in a change of 4.1% among films, against a bar of 3.5% and 19% for predicting no change", "least_change_taken_as_resolved": "7%"}, "dielectric constant κ": {"bar": "missed, with an error in a change of 37% (45% among films), against a bar of 15% and 90% for predicting no change", "least_change_taken_as_resolved": "57%"}, "Tauc gap": {"bar": "missed, with an error in a change of 23%, against a bar of 9% and 39% for predicting no change", "least_change_taken_as_resolved": "26%"}, "mean bond length": {"bar": "missed, with an error in a change of 2.7% among films, against a bar of 2% and 22% for predicting no change", "least_change_taken_as_resolved": "4%"}, "mean coordination number": {"bar": "missed, with an error in a change of 13% (15% among films), against a bar of 10% and 69% for predicting no change", "least_change_taken_as_resolved": "17%"}}}, "atoms_in_the_cell": {"Hf": 21, "La": 4, "O": 66, "Si": 9}, "density_g_per_cm3": 7.201, "youngs_modulus_gpa": 94.984, "mean_coordination": 5.735, "mean_bond_length_angstrom": 2.079, "formation_energy_ev_per_atom": -3.516, "static_dielectric_constant": 15.009, "refractive_index": 1.94, "tauc_gap_ev": 5.8, "bulk_modulus_gpa": 85.894, "shear_modulus_gpa": 36.097, "electronic_dielectric_constant": 3.671, "hse06_gap_between_levels_at_gamma_ev": 5.355, "failures": [], "structure_from_the_learned_potential": {"cubic_cell_side_angstrom": 10.921, "positions_angstrom": {"Hf": [[3.547, 0.419, 4.579], [9.056, 3.301, 8.595], [6.43, 6.41, 8.43], [0.148, 0.046, 4.168], [0.549, 6.068, 4.568], [10.099, 1.093, 0.001], [7.491, 8.404, 6.354], [0.285, 0.63, 7.212], [1.924, 2.326, 9.872], [3.454, 10.306, 8.156], [9.964, 3.144, 5.509], [4.073, 7.955, 0.194], [1.345, 8.465, 2.531], [9.187, 9.703, 1.957], [10.188, 6.303, 8.03], [3.717, 3.758, 3.91], [3.299, 5.367, 9.193], [0.787, 9.36, 9.88], [5.498, 3.484, 7.253], [2.492, 0.872, 1.717], [10.615, 3.313, 2.26]], "La": [[9.884, 6.445, 0.555], [7.335, 10.583, 9.336], [5.753, 9.3, 2.871], [6.927, 1.998, 2.386]], "O": [[8.498, 1.703, 9.619], [4.597, 6.763, 4.434], [0.015, 2.487, 9.488], [2.754, 4.066, 10.712], [2.604, 6.428, 0.241], [1.771, 0.16, 5.61], [1.165, 2.381, 1.153], [0.188, 4.189, 4.07], [9.073, 4.904, 2.321], [2.35, 3.735, 8.159], [3.218, 8.616, 1.819], [6.061, 8.983, 10.879], [4.021, 9.316, 4.53], [10.48, 0.303, 1.971], [7.638, 10.689, 2.597], [7.439, 6.669, 10.261], [2.241, 0.897, 8.365], [8.108, 7.962, 1.469], [4.808, 6.609, 9.747], [10.189, 10.549, 5.897], [2.229, 4.775, 5.551], [2.991, 9.165, 9.848], [2.093, 7.556, 4.332], [4.544, 10.858, 6.554], [9.526, 1.943, 7.086], [1.553, 9.218, 7.804], [6.462, 1.806, 6.941], [3.561, 1.525, 0.064], [1.872, 10.449, 3.14], [0.525, 7.136, 6.451], [3.645, 2.675, 6.026], [5.58, 7.116, 1.416], [8.523, 7.153, 7.629], [8.967, 10.309, 0.037], [7.238, 10.386, 6.695], [9.687, 5.031, 9.516], [7.029, 8.557, 4.525], [4.709, 5.284, 7.768], [4.807, 2.842, 9.11], [6.236, 8.362, 7.987], [10.473, 9.143, 3.503], [5.752, 0.724, 4.592], [5.153, 3.256, 2.79], [2.662, 2.052, 3.524], [10.061, 4.54, 6.993], [3.29, 7.869, 6.585], [0.251, 8.679, 0.845], [1.272, 0.276, 10.858], [6.964, 5.841, 3.704], [10.538, 10.686, 8.926], [6.238, 1.429, 0.162], [2.791, 4.849, 2.492], [10.271, 1.876, 3.917], [4.949, 0.225, 9.205], [8.306, 3.776, 4.544], [9.446, 6.223, 4.669], [6.532, 6.508, 6.257], [9.178, 2.478, 1.203], [0.439, 6.696, 2.692], [4.255, 0.305, 2.541], [1.941, 6.566, 8.418], [0.948, 2.519, 6.331], [10.664, 7.679, 9.437], [7.21, 4.284, 8.087], [0.574, 4.791, 1.011], [5.333, 4.409, 5.271]], "Si": [[2.177, 5.039, 1.027], [5.902, 5.893, 4.916], [4.966, 1.591, 10.15], [3.536, 7.862, 4.964], [1.815, 7.696, 7.269], [8.473, 5.24, 3.803], [6.832, 7.61, 0.507], [6.089, 0.465, 6.152], [2.257, 3.452, 6.523]]}}, "structure_relaxed_by_dft": {"cubic_cell_side_angstrom": 10.898, "positions_angstrom": {"Hf": [[3.549, 0.434, 4.571], [9.045, 3.291, 8.578], [6.421, 6.385, 8.416], [0.161, 0.032, 4.179], [0.553, 6.065, 4.552], [10.098, 1.092, 0.008], [7.483, 8.377, 6.343], [0.284, 0.629, 7.218], [1.942, 2.319, 9.833], [3.444, 10.256, 8.087], [9.932, 3.13, 5.498], [4.058, 7.937, 0.175], [1.352, 8.449, 2.523], [9.193, 9.669, 1.955], [10.172, 6.283, 8.014], [3.702, 3.763, 3.9], [3.299, 5.345, 9.177], [0.789, 9.341, 9.868], [5.485, 3.479, 7.228], [2.48, 0.864, 1.721], [10.596, 3.303, 2.265]], "La": [[9.865, 6.432, 0.547], [7.326, 10.58, 9.325], [5.747, 9.314, 2.837], [6.91, 2.014, 2.39]], "O": [[8.492, 1.705, 9.617], [4.573, 6.731, 4.462], [0.031, 2.459, 9.435], [2.761, 4.048, 10.705], [2.585, 6.42, 0.239], [1.783, 0.156, 5.62], [1.136, 2.36, 1.125], [0.179, 4.185, 4.068], [9.064, 4.896, 2.307], [2.329, 3.73, 8.14], [3.209, 8.656, 1.777], [6.061, 8.962, 10.855], [4.026, 9.312, 4.503], [10.492, 0.293, 1.986], [7.642, 10.679, 2.567], [7.427, 6.642, 10.254], [2.241, 0.881, 8.338], [8.087, 7.945, 1.491], [4.808, 6.567, 9.743], [10.166, 10.51, 5.902], [2.208, 4.782, 5.549], [2.983, 9.126, 9.79], [2.094, 7.556, 4.325], [4.554, 10.853, 6.522], [9.488, 1.93, 7.069], [1.505, 9.222, 7.787], [6.468, 1.801, 6.96], [3.542, 1.505, 0.072], [1.892, 10.42, 3.161], [0.518, 7.129, 6.431], [3.627, 2.666, 6.0], [5.546, 7.113, 1.431], [8.497, 7.142, 7.654], [8.974, 10.277, 0.041], [7.239, 10.356, 6.694], [9.684, 5.015, 9.498], [6.953, 8.532, 4.532], [4.692, 5.272, 7.74], [4.74, 2.831, 9.08], [6.186, 8.336, 7.944], [10.474, 9.103, 3.505], [5.779, 0.748, 4.575], [5.117, 3.27, 2.755], [2.64, 2.056, 3.511], [10.028, 4.533, 6.966], [3.281, 7.929, 6.588], [0.225, 8.659, 0.855], [1.277, 0.254, 10.84], [6.939, 5.828, 3.679], [10.504, 10.665, 8.925], [6.222, 1.428, 0.139], [2.753, 4.851, 2.499], [10.271, 1.864, 3.924], [4.916, 0.207, 9.17], [8.28, 3.758, 4.51], [9.42, 6.218, 4.657], [6.554, 6.464, 6.249], [9.156, 2.453, 1.223], [0.463, 6.669, 2.667], [4.263, 0.335, 2.542], [1.952, 6.556, 8.39], [0.934, 2.509, 6.32], [10.661, 7.652, 9.412], [7.191, 4.28, 8.081], [0.56, 4.765, 0.988], [5.331, 4.384, 5.259]], "Si": [[2.158, 5.028, 1.022], [5.898, 5.876, 4.91], [4.935, 1.574, 10.114], [3.539, 7.868, 4.96], [1.797, 7.703, 7.26], [8.45, 5.233, 3.782], [6.813, 7.581, 0.524], [6.105, 0.47, 6.139], [2.241, 3.445, 6.507]]}}, "run_times": ["melt and quench on the learned potential PET-MAD-S 1.6 (with VASP's single points, to correct its pressure), 6 runs (97 to 103 atoms): 9,818 to 14,248 s each on 4 vCPUs (AMD EPYC).", "r²SCAN+rVV10 relaxation in VASP, 6 runs (97 to 103 atoms): 316 to 1,368 s each on 16 vCPUs (AMD EPYC, Intel Xeon).", "r²SCAN response to a field in VASP, 4 runs (97 to 103 atoms): 1,852 to 3,188 s each on 16 vCPUs (AMD EPYC, Intel Xeon).", "r²SCAN+rVV10 force constants in VASP, 4 runs (97 to 103 atoms): 749 to 930 s each on 16 vCPUs (AMD EPYC, Intel Xeon).", "r²SCAN+rVV10 elastic constants in VASP, 6 runs (97 to 103 atoms): 1,078 to 3,733 s each on 16 vCPUs (AMD EPYC, Intel Xeon).", "HSE06 levels in VASP, 4 runs (97 to 103 atoms): 248 to 325 s each on 16 vCPUs (AMD EPYC, Intel Xeon).", "r²SCAN optical spectrum in VASP, 4 runs (97 to 103 atoms): 629 to 1,526 s each on 16 vCPUs (AMD EPYC, Intel Xeon)."]}